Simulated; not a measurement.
{"formula": "ScHfCo", "space_group": "C2/m", "property": "Bader charges", "method": {"name": "r²SCAN, with Bader's analysis of the density", "program": "our DFT code", "known_error": "In our tests on over 100 crystals, our DFT code's and VASP's mean charges of an element differed by 0.01 e in the median, and by about 0.3 e at most, in perchlorates, where our DFT code's match a calculation with all the electrons."}, "notes": ["A Bader charge is not an oxidation state: in a salt it's usually smaller, and in an alloy it also counts how the atoms share the space.", "Our own script averages the atoms' charges, and gives any maximum of the density on a bond between two like atoms of a non-metal or metalloid to those atoms.", "Electrons between the atoms, as in an electride, count as an atom's unless the density has a maximum there.", "The values leave out spin–orbit coupling.", "The remaining notes are on the crystal's structure and ground state.", "r²SCAN puts the magnetic metals Cr, Fe and Co too low in energy beside many of their compounds, so one that has been made can seem unstable, most of all where that element is among its competing phases.", "r²SCAN can give a metal moments that are too large, or that the real one lacks, and can choose the wrong order."], "values": {"mean_charges_e": {"Sc": 1.36, "Hf": 0.52, "Co": -1.88}, "mean_basin_volumes_Å3": {"Sc": 12.6, "Hf": 21.3, "Co": 22.1}}, "structure": {"cell": {"a": 11.308, "b": 3.281, "c": 7.315, "beta": 124.47}, "sites": [["Sc", "4i", 0.0908, 0, 0.3839], ["Hf", "4i", 0.3393, 0, 0.9337], ["Co", "4i", 0.3683, 0, 0.3036]], "relaxed_in": "r²SCAN", "starting_structure": "a calculated one from the Alexandria database"}, "ground_state": {"method": "r²SCAN", "program": "our DFT code", "energy_above_hull_meV_per_atom": 112, "magnetic_order": "antiferromagnetic"}, "run_times": {"this_property": ["Our DFT code, r²SCAN single point with Bader charges (12 atoms, 480 k-points, spin-polarised): 2.2 min on 16 vCPUs (AMD EPYC)."]}}